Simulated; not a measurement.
{"material": "amorphous SiO₂/largely crystalline HfO₂ with an oxide layer of 75% Sr and 25% Al", "family": "dipole layers between amorphous silica and largely crystalline hafnia", "design": {"dopant": "Al", "codopant": "Sr", "share": 75}, "added_cations_1e14_per_cm2": {"Al": 1.81, "Sr": 5.44}, "method": "Learned potentials made this structure. NEP89 quenched the two films, and PET-MAD relaxed them, and then, with every mass set to 25 u, melted the middle of the stack at 5000 K, held it at 3200 K for 4.5 ps, cooled it to 1400 K in 9 ps and then to 100 K, and relaxed it. r²SCAN at 500 eV (PAW, Γ point, dipole correction) then relaxed it for up to 12 steps, towards 0.12 eV/Å. Atoms tagged 0 stayed where the potentials put them, and those tagged 2 moved as one body. The undoped stacks' and crystalline oxides' values were calculated beforehand in the DFT code, with the same PAW files. A threshold shift is the vacuum step of a blank, which is the same stack with a layer of HfO₂, less this stack's.", "check_against_measurements": "This method missed its check: for six elements, differences between mean shifts were 0.32 V off, where 0.25 was allowed and predicting no change gives 0.44. That supports a large change's direction, and not its size. The other quantities are unchecked. Measured with Al alone, in other stacks: +40 mV for each 10¹⁴/cm² (Suarez-Segovia et al., IEEE Electron Device Letters), and +0.12 V for 0.56 nm of its oxide (Zheng et al., IEEE Transactions on Electron Devices, 2022). Measured with Sr alone, in other stacks: the most negative of five caps of unknown dose (Kirsch et al., Applied Physics Letters, 2008), whose shifts were 0.25 to 0.6 V in size (Sivasubramani et al., VLSI Symposium 2007).", "limits": "There is no silicon channel, gate metal or fixed charge, and the layer was put at the interface by hand. The potentials have no explicit long-range electrostatics. PET-MAD's energies favour large dipoles more than r²SCAN's do, so it probably exaggerates differences between layers. The slab's free faces can set its gap. The melt's height is fixed by an assumed volume for each oxide, which the added thickness mostly repeats.", "note": "This is one small glass. Its step scatters from glass to glass by 0.6 to 1.2 V, depending on the layer, so only the mean of many is a prediction. A state's shares are as the DFT code divides it among the atoms, and another division would give other shares.", "zero_of_the_shifts": "The blank only adds HfO₂ to HfO₂, which should shift nothing, yet its vacuum step lies 0.26 ± 0.05 V from that of the stack with no layer, for an unknown cause. So the zero of these shifts is unsure by about that much, and those from the blank were mostly more negative than the measured ones.", "threshold_shift_of_all_cells_V": {"mean": -0.864, "standard_error": 0.083, "cells": 128, "mean_from_the_stack_with_no_layer": -0.599}, "r2SCAN": {"vacuum_step_hafnia_less_silica_eV": 0.753, "slab_gap_eV": 3.295, "highest_filled_state_shares": {"O": 0.95, "Si": 0.0, "Hf": 0.05, "Sr": 0.0, "Al": 0.0}, "lowest_empty_state_shares": {"O": 0.71, "Si": 0.19, "Hf": 0.0, "Sr": 0.1, "Al": 0.0}, "threshold_shift_V": -2.043, "largest_force_left_eV_per_angstrom": 0.069, "dopants": {"Al": {"effective_coordination_number": 3.94, "oxygen_bond_angstrom": 1.766, "share_of_its_oxygens_on_Si": 0.38, "share_of_its_oxygens_on_Hf": 0.38}, "Sr": {"effective_coordination_number": 3.99, "oxygen_bond_angstrom": 2.439, "share_of_its_oxygens_on_Si": 0.37, "share_of_its_oxygens_on_Hf": 0.53}}, "Si_O_Si_bridges": 44, "oxygens_on_one_Si": 8, "O_O_bonds": 0}, "structure_from_the_learned_potentials": {"cell_angstrom": [10.5, 10.5, 29.0], "elements": "O Si O Si O O O Si Si Si Si O O O O O O O Si O O O O O O O O Si Si O O O Si Si Si Si O O O O O Si O Si Si O O Si O O O Si Si Si O O Si O O O O O O O O O O Si Si O O Si O O O Hf Hf O O O O Hf Hf O O Hf O O O Hf Hf O Hf O O O O O O Hf Hf Hf O Hf Hf O O O O O O O O O Hf Hf Hf O O O O Hf Hf O O O Hf O O Hf O Hf Hf O Hf O O O O Hf O O O O Sr O O O O Sr O Sr O O Sr Al Sr O Al Sr O", "tags": "00011100100010000111001100100010110000110000111000011111110011111011111012211122112222122111112111222211121111111112222122222211112121212212222211111111111111111", "positions_angstrom": [[5.39, 8.342, 5.759], [2.246, 3.444, 5.843], [2.34, 6.485, 7.827], [2.571, 9.054, 11.3], [9.061, 5.11, 10.588], [6.081, 7.18, 12.611], [1.194, 2.421, 5.125], [0.856, 8.887, 6.341], [8.965, 4.046, 9.36], [4.861, 2.137, 6.458], [2.404, 6.354, 6.198], [0.125, 1.775, 7.45], [9.775, 9.398, 10.126], [1.341, 10.381, 5.904], [5.27, 7.155, 8.075], [6.27, 3.005, 6.469], [5.158, 4.375, 8.318], [3.502, 3.633, 10.121], [1.674, 1.34, 11.144], [7.235, 4.954, 14.024], [3.773, 2.955, 5.55], [7.704, 4.504, 8.353], [8.863, 9.567, 12.484], [1.324, 4.917, 11.263], [3.962, 6.274, 5.829], [1.108, 8.76, 7.939], [2.558, 8.142, 9.972], [6.443, 4.4, 7.322], [5.823, 9.786, 6.373], [7.312, 9.922, 5.784], [7.363, 0.167, 10.027], [1.628, 7.661, 5.603], [6.597, 4.098, 15.235], [7.278, 1.706, 10.494], [0.986, 2.712, 8.43], [5.941, 8.342, 8.93], [6.418, 5.698, 6.33], [5.719, 9.681, 8.001], [2.773, 0.14, 11.096], [1.097, 8.894, 12.056], [4.353, 1.982, 8.009], [0.433, 1.247, 5.947], [5.031, 0.62, 5.899], [8.786, 10.09, 6.337], [10.234, 9.738, 11.637], [5.279, 8.47, 10.373], [3.718, 8.509, 12.334], [1.553, 7.498, 8.841], [9.752, 8.802, 6.074], [9.444, 0.815, 5.485], [1.853, 4.984, 5.508], [2.67, 4.02, 11.492], [10.478, 5.882, 11.048], [5.377, 8.45, 11.998], [0.263, 0.78, 11.734], [2.179, 2.558, 12.072], [7.552, 0.06, 12.855], [6.158, 9.78, 12.517], [0.121, 3.906, 9.078], [8.699, 10.322, 7.952], [7.563, 8.216, 9.152], [8.49, 2.582, 9.885], [7.642, 4.017, 16.467], [0.386, 6.773, 9.708], [1.539, 1.799, 9.618], [2.088, 3.343, 7.442], [10.217, 6.578, 12.451], [8.385, 9.611, 9.324], [4.67, 3.077, 9.165], [5.878, 2.518, 10.175], [7.488, 1.522, 12.091], [5.295, 6.881, 6.473], [6.374, 9.332, 18.352], [7.761, 0.566, 23.87], [7.433, 9.316, 22.057], [4.715, 5.776, 19.755], [7.255, 0.777, 18.695], [0.909, 7.604, 20.249], [10.202, 0.571, 23.82], [4.904, 9.323, 21.861], [3.384, 6.96, 15.32], [1.966, 4.115, 18.174], [1.071, 4.066, 22.346], [2.51, 4.065, 23.872], [4.951, 7.571, 23.819], [8.907, 5.817, 23.446], [8.292, 2.628, 19.175], [7.761, 4.066, 23.875], [2.184, 2.316, 22.058], [10.19, 2.166, 19.592], [7.351, 7.382, 18.332], [5.156, 0.326, 15.678], [7.09, 4.036, 18.392], [5.933, 0.611, 20.261], [2.511, 0.566, 23.872], [7.818, 1.029, 16.824], [0.017, 0.672, 18.146], [0.968, 0.598, 20.304], [7.433, 2.318, 22.059], [3.656, 5.816, 23.447], [3.656, 9.315, 23.446], [6.321, 4.068, 22.347], [2.438, 4.284, 16.206], [10.123, 5.975, 19.742], [10.253, 9.495, 19.649], [2.183, 9.316, 22.058], [3.435, 4.124, 19.772], [6.132, 7.495, 20.177], [8.426, 5.484, 18.891], [0.606, 4.089, 20.183], [2.922, 2.256, 18.147], [6.008, 4.126, 20.222], [7.811, 0.253, 14.389], [3.468, 5.94, 17.944], [4.395, 2.256, 19.719], [1.07, 0.567, 22.347], [8.907, 2.317, 23.448], [10.202, 4.072, 23.816], [10.156, 2.324, 21.862], [9.063, 7.872, 19.274], [7.762, 7.566, 23.872], [1.071, 7.567, 22.344], [8.906, 9.316, 23.446], [2.511, 7.565, 23.87], [10.155, 9.326, 21.86], [10.154, 5.825, 21.861], [4.787, 9.285, 19.71], [1.003, 8.985, 18.082], [8.743, 0.266, 19.895], [2.246, 7.517, 18.581], [2.183, 5.815, 22.058], [2.102, 0.287, 17.927], [6.32, 7.567, 22.346], [3.548, 9.044, 17.944], [6.32, 0.566, 22.346], [5.776, 2.342, 18.245], [7.434, 5.816, 22.06], [10.202, 7.572, 23.817], [3.595, 7.539, 20.054], [3.656, 2.316, 23.448], [4.906, 2.322, 21.864], [4.951, 4.071, 23.819], [4.952, 0.568, 23.818], [4.904, 5.825, 21.862], [5.057, 8.597, 16.067], [0.257, 3.162, 17.876], [3.619, 4.796, 12.494], [7.422, 7.584, 16.383], [5.995, 5.813, 18.177], [6.009, 4.841, 12.085], [1.907, 0.736, 16.068], [3.748, 2.243, 15.591], [6.276, 2.586, 14.723], [3.542, 0.401, 19.656], [8.159, 7.113, 14.122], [3.705, 5.521, 16.202], [2.172, 6.586, 13.444], [5.126, 4.639, 15.693], [6.687, 1.048, 15.499], [10.05, 1.71, 16.084], [0.894, 5.966, 18.218]]}, "structure_after_r2SCAN": {"cell_angstrom": [10.5, 10.5, 29.0], "elements": "O Si O Si O O O Si Si Si Si O O O O O O O Si O O O O O O O O Si Si O O O Si Si Si Si O O O O O Si O Si Si O O Si O O O Si Si Si O O Si O O O O O O O O O O Si Si O O Si O O O Hf Hf O O O O Hf Hf O O Hf O O O Hf Hf O Hf O O O O O O Hf Hf Hf O Hf Hf O O O O O O O O O Hf Hf Hf O O O O Hf Hf O O O Hf O O Hf O Hf Hf O Hf O O O O Hf O O O O Sr O O O O Sr O Sr O O Sr Al Sr O Al Sr O", "tags": "00011100100010000111001100100010110000110000111000011111110011111011111012211122112222122111112111222211121111111112222122222211112121212212222211111111111111111", "positions_angstrom": [[5.39, 8.342, 5.759], [2.246, 3.444, 5.843], [2.34, 6.485, 7.827], [2.524, 9.071, 11.328], [9.082, 5.138, 10.583], [5.963, 7.096, 12.63], [1.194, 2.421, 5.125], [0.856, 8.887, 6.341], [8.962, 4.062, 9.387], [4.861, 2.137, 6.458], [2.404, 6.354, 6.198], [0.125, 1.775, 7.45], [9.676, 9.397, 10.25], [1.341, 10.381, 5.904], [5.27, 7.155, 8.075], [6.27, 3.005, 6.469], [5.158, 4.375, 8.318], [3.509, 3.656, 10.128], [1.685, 1.359, 11.124], [6.659, 5.292, 14.675], [3.773, 2.955, 5.55], [7.704, 4.504, 8.353], [8.874, 9.822, 12.69], [1.334, 4.922, 11.167], [3.962, 6.274, 5.829], [1.108, 8.76, 7.939], [2.513, 8.147, 10.0], [6.443, 4.4, 7.322], [5.823, 9.786, 6.373], [7.312, 9.922, 5.784], [7.353, 0.211, 10.036], [1.628, 7.661, 5.603], [6.04, 4.239, 15.728], [7.246, 1.734, 10.536], [0.986, 2.712, 8.43], [5.941, 8.342, 8.93], [6.418, 5.698, 6.33], [5.719, 9.681, 8.001], [2.766, 0.146, 11.085], [1.057, 8.972, 12.091], [4.353, 1.982, 8.009], [0.433, 1.247, 5.947], [5.031, 0.62, 5.899], [8.786, 10.09, 6.337], [10.185, 9.823, 11.73], [5.282, 8.47, 10.372], [3.684, 8.509, 12.334], [1.553, 7.498, 8.841], [9.752, 8.802, 6.074], [9.444, 0.815, 5.485], [1.853, 4.984, 5.508], [2.655, 4.046, 11.49], [10.502, 5.912, 11.015], [5.338, 8.395, 12.002], [0.246, 0.85, 11.67], [2.171, 2.579, 12.047], [7.44, 0.135, 12.98], [6.179, 9.696, 12.54], [0.121, 3.906, 9.078], [8.699, 10.322, 7.952], [7.559, 8.241, 9.132], [8.47, 2.618, 9.962], [7.024, 4.069, 16.986], [0.354, 6.77, 9.632], [1.581, 1.798, 9.584], [2.088, 3.343, 7.442], [10.321, 6.62, 12.403], [8.364, 9.639, 9.35], [4.664, 3.089, 9.176], [5.855, 2.512, 10.168], [7.356, 1.57, 12.151], [5.295, 6.881, 6.473], [5.5, 9.546, 18.772], [6.923, 0.785, 24.311], [6.594, 9.535, 22.498], [3.889, 6.006, 20.197], [6.426, 0.961, 19.025], [0.076, 7.8, 20.691], [9.363, 0.79, 24.26], [4.066, 9.541, 22.301], [3.035, 6.991, 15.569], [1.204, 4.342, 18.568], [0.232, 4.285, 22.786], [1.672, 4.283, 24.313], [4.113, 7.789, 24.26], [8.068, 6.035, 23.886], [7.47, 2.785, 19.56], [6.922, 4.285, 24.315], [1.345, 2.535, 22.499], [9.369, 2.401, 20.029], [6.506, 7.586, 18.831], [4.592, 0.462, 15.603], [6.276, 4.231, 18.846], [5.133, 0.85, 20.659], [1.672, 0.784, 24.312], [7.009, 1.086, 17.107], [-0.828, 0.897, 18.586], [0.129, 0.817, 20.722], [6.595, 2.536, 22.499], [2.817, 6.034, 23.888], [2.818, 9.533, 23.886], [5.482, 4.286, 22.788], [1.844, 4.444, 16.655], [9.315, 6.166, 20.186], [9.387, 9.696, 20.108], [1.344, 9.535, 22.498], [2.617, 4.391, 20.182], [5.313, 7.718, 20.607], [7.588, 5.678, 19.382], [-0.236, 4.301, 20.621], [2.134, 2.468, 18.662], [5.164, 4.295, 20.641], [7.414, 0.399, 14.538], [2.693, 6.246, 18.319], [3.611, 2.486, 20.182], [0.231, 0.785, 22.787], [8.068, 2.535, 23.888], [9.363, 4.29, 24.257], [9.317, 2.542, 22.302], [8.263, 8.052, 19.657], [6.923, 7.785, 24.312], [0.232, 7.785, 22.784], [8.068, 9.535, 23.887], [1.672, 7.783, 24.311], [9.316, 9.544, 22.301], [9.316, 6.044, 22.301], [3.954, 9.528, 20.176], [0.166, 9.2, 18.549], [7.854, 0.406, 20.267], [1.416, 7.743, 19.048], [1.345, 6.033, 22.498], [1.264, 0.513, 18.495], [5.482, 7.785, 22.787], [2.702, 9.312, 18.413], [5.481, 0.784, 22.786], [4.942, 2.516, 18.612], [6.595, 6.034, 22.5], [9.363, 7.79, 24.257], [2.775, 7.764, 20.507], [2.817, 2.534, 23.888], [4.067, 2.54, 22.304], [4.112, 4.289, 24.259], [4.113, 0.786, 24.259], [4.066, 6.043, 22.303], [4.226, 8.892, 16.556], [-0.498, 3.378, 18.307], [3.543, 4.819, 12.545], [6.534, 7.833, 16.881], [5.175, 5.999, 18.604], [5.92, 4.652, 12.613], [1.205, 0.944, 16.62], [3.183, 2.326, 16.29], [5.93, 2.812, 14.922], [2.717, 0.632, 20.174], [7.391, 7.475, 14.785], [3.146, 5.656, 16.654], [2.079, 6.608, 13.533], [4.523, 4.601, 16.23], [6.147, 1.156, 15.583], [9.307, 1.915, 16.538], [0.106, 6.173, 18.658]]}, "run_times": ["melt and quench of 2 cells with the learned potential PET-MAD, 64 runs (161 atoms): 2,512 to 5,317 s each on 4 vCPUs (AMD EPYC, Intel Xeon).", "r²SCAN relaxation, 128 runs (161 atoms): 124 to 1,238 s each on 16 vCPUs (AMD EPYC, Intel Xeon).", "HSE06 single point, 4 runs (161 atoms): 548 to 778 s each on 16 vCPUs (AMD EPYC, Intel Xeon)."]}